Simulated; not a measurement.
{"formula": "BaRh2B2", "space_group": "I4/mmm", "property": "orbital make-up of the electronic states", "method": {"name": "r²SCAN, with Löwdin's projections of the states", "program": "our DFT code", "known_error": "In our tests on 61 crystals, our DFT code and VASP agreed within 0.05 eV on a centre and 1 point on a share nine times in ten, but another choice of orbitals often changes a share by 10 to 60% of itself, and typically moves a centre by 0.1 eV, or by 0.3 for an early metal's d and 0.7 for a metal's p."}, "notes": ["Our DFT code projects the states on free atoms' orbitals, made orthogonal by Löwdin's method, and our own script averages over energy, so counts and shares are approximate.", "A shell's centre is the mean energy of the middle 80% of its filled states, over all its element's atoms, and its marks are the means around their 10% and 90% points. Its count includes its share of the bonds, so a formally empty shell has one too.", "Energies are from the Fermi level, and states are counted down to −12 eV, or −17 for Ba 5p and B 2p. A shell may have gaps between its marks, so its centre is a mean and needn't be a level. Weight in a distant band can pull a mark far out, and the centre too.", "Densities of states are of both spins, and are converged to about 5%, except beside narrow peaks and in dips. Those at the Fermi level are averaged over about 0.1 eV, so beside a steep edge they take in its tail.", "The rest of the states lies in shells that aren't named, such as most elements' outer s, or in no orbital, as between the atoms. Most metals' empty p shells aren't projected on, so their neighbours' counts and shares take in part of that weight.", "The empty d shell of Ba is projected on for the shares, and not for the counts.", "The d shell of Ba is wide enough to take in part of the neighbours' states, so its weight at the Fermi level can be too high.", "These states are calculated without spin–orbit coupling, which would split Ba 5p."], "caution": "The crystal's structure or ground state is in some doubt; see the notes after the results.", "structure": {"cell": {"a": 3.908, "c": 11.454}, "sites": [["Ba", "2a", 0, 0, 0], ["Rh", "4d", 0, 0.5, 0.25], ["B", "4e", 0, 0, 0.3172]], "relaxed_in": "r²SCAN", "starting_structure": "a measured one from the Crystallography Open Database"}, "values": {"filled_shells": {"Ba 5p": {"electrons_per_atom": 6.0, "centre_eV": -13.76, "lower_mark_eV": -14.2, "upper_mark_eV": -13.1}, "Rh 4d": {"electrons_per_atom": 8.2, "centre_eV": -3.51, "lower_mark_eV": -6.4, "upper_mark_eV": -1.5}, "B 2p": {"electrons_per_atom": 2.5, "centre_eV": -3.59, "lower_mark_eV": -6.1, "upper_mark_eV": -0.8}}, "states_at_the_fermi_level_per_eV_per_atom": 0.22, "mean_states_per_eV_per_atom_in_ranges_from_the_fermi_level": {"−1.5 to 0 eV": 0.36, "−0.3 to 0 eV": 0.26, "0 to 0.3 eV": 0.21, "0 to 1.5 eV": 0.37}, "shares_at_the_fermi_level_percent": {"B 2p": 33, "Rh 4d": 32, "Ba 5d": 27, "the rest": 8}, "states_at_the_fermi_level_per_eV_per_atom_of_its_element": {"Ba 5d": 0.3, "Rh 4d": 0.18, "B 2p": 0.18}}, "ground_state": {"method": "r²SCAN", "program": "our DFT code", "energy_above_hull_meV_per_atom": 0, "magnetic_order": "none"}, "notes_on_the_results": {"notes": ["Within 1.5 eV of the Fermi level the density of states, per eV and atom and averaged over about 0.1 eV, is highest (0.75) at the upper end of that range. Within 1.5 eV of the Fermi level it is lowest (0.16) at −1.20 eV.", "The remaining notes are on the crystal's structure and ground state.", "Learned potentials relaxed some other structures of this formula and put them higher, and DFT didn't calculate them, so one may still be lower."]}, "run_times": {"this_property": ["Our DFT code, r²SCAN single point with density of states, 2 runs (5 atoms, 10×10×10 k-mesh, 18×18×18 k-mesh for the density of states): 8 to 10 s each on 16 vCPUs (AMD EPYC).", "Of these, the runs added for the analysis of the shells used 2.1 vCPU-minutes.", "Of these, the runs added for the analysis of the Fermi level used 2.7 vCPU-minutes."]}}